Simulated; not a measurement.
{"formula": "MgNiVO(PO4)2", "space_group": "Pnma", "property": "band gap", "method": {"name": "HSE06, without phonons or spin–orbit coupling", "program": "dft", "known_error": "In our tests on 44 magnetic insulators of 3d metals, HSE06 missed the measured gap, mostly an edge of absorption, by 0.7 eV on average, and was usually too wide."}, "notes": ["Whether the gap is direct is judged in the zone of the magnetic cell, which is twice as large as the crystal's primitive cell and folds its bands.", "Excitations within a partly filled d shell can absorb light far below this gap.", "The remaining notes are on the crystal's structure and ground state.", "r²SCAN+U can choose the wrong magnetic order, or give one to a crystal that really has none."], "structure": {"cell": {"a": 13.918, "b": 6.219, "c": 7.32}, "sites": [["Mg", "4c", 0.2226, 0.25, 0.0741], ["Ni", "4a", 0, 0, 0], ["V", "4c", 0.1184, 0.25, 0.6495], ["P", "4c", 0.3076, 0.25, 0.6227], ["P", "4c", 0.4304, 0.25, 0.1446], ["O", "4c", 0.0102, 0.25, 0.4942], ["O", "4c", 0.0608, 0.25, 0.8533], ["O", "4c", 0.2301, 0.25, 0.4711], ["O", "4c", 0.2452, 0.25, 0.7997], ["O", "4c", 0.4736, 0.25, 0.3358], ["O", "8d", 0.1355, 0.5378, 0.1141], ["O", "8d", 0.1402, 0.5613, 0.6217]], "relaxed_in": "r²SCAN+U (U = 2.4 eV on Ni and 1 eV on V)", "starting_structure": "a calculated one from the Materials Project"}, "values": {"band_gap_eV": 3.52, "gap_type": "indirect", "least_direct_gap_eV": 3.65, "sizes_of_the_largest_moments_within_atomic_spheres_μB": {"Ni": 1.72, "V": 0.77}}, "ground_state": {"method": "r²SCAN+U", "program": "dft", "energy_above_hull_meV_per_atom": 31, "band_gap_eV": 1.86, "magnetic_order": "antiferromagnetic"}, "run_times": {"this_property": ["HSE06 single point with band energies (112 atoms, 4 k-points, bands at 3 k-points, spin-polarised): 7.2 min on 32 vCPUs (Intel Xeon)."]}}